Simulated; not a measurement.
{"formula": "YAlO3", "space_group": "Imma", "property": "effective masses", "method": {"name": "r²SCAN without spin–orbit coupling or phonons, as the bare bands' conductivity masses, averaged over each edge's carriers at 300 K", "program": "The DFT code and BoltzTraP2 26.3.1", "known_error": "In our tests against HSE06 with spin–orbit coupling, r²SCAN's mean masses were 8% off for the electrons of 12 semiconductors and 13% off for the holes of nine, which were mostly too light."}, "notes": ["A carrier's mass is the harmonic mean over directions.", "The distance to the next band is the least at one k-point, among the states within 0.1 eV of the edge.", "The remaining notes are on the crystal's structure and ground state.", "The gap in r²SCAN is typically 20 to 30% too narrow, by our tests."], "caution": "The crystal's structure or ground state is in some doubt; see the notes after the results.", "values": {"electron_mass_mₑ": 0.8, "electron_masses_by_direction_mₑ": {"along a": 0.63, "along b": 0.75, "along c": 1.2}, "electron_density_of_states_mass_mₑ": 0.82, "effective_density_of_conduction_states_at_300_K_per_cm3": 1.9e+19, "conduction_bottom_at": "Γ", "distance_to_the_next_conduction_band_eV": 1.28, "hole_mass_mₑ": 1.6, "hole_masses_by_direction_mₑ": {"along a": 0.87, "along c": 3.0, "along b": 3.0}, "hole_density_of_states_mass_mₑ": 2.8, "effective_density_of_valence_states_at_300_K_per_cm3": 1.1e+20, "valence_top_at": "Γ", "distance_to_the_next_valence_band_eV": 0.09}, "structure": {"cell": {"a": 5.203, "b": 7.416, "c": 5.243}, "sites": [["Y", "4e", 0, 0.25, 0.487], ["Al", "4a", 0, 0, 0], ["O", "4e", 0, 0.25, 0.9121], ["O", "8g", 0.25, 0.0483, 0.25]], "relaxed_in": "r²SCAN", "starting_structure": "a guess, made by putting other elements into another crystal's structure, and relaxing or resizing it with learned potentials"}, "ground_state": {"method": "r²SCAN", "program": "dft", "energy_above_hull_meV_per_atom": 25, "magnetic_order": "none"}, "notes_on_the_results": {"notes": ["The remaining notes are on the crystal's structure and ground state.", "The crystal lies 25 meV per atom above another structure of this formula, one from the Materials Project in space group Pnma."]}, "run_times": {"this_property": ["r²SCAN single point with band energies (10 atoms, 108 k-points, bands at 95 k-points): 9 s on 4 vCPUs (AMD EPYC).", "r²SCAN single point with band energies, 4 runs (10 atoms, 108 k-points): from 4 s to 8 s (both of those: bands at 320 k-points) on 16 vCPUs (AMD EPYC), summing to 27 s.", "BoltzTraP2, band interpolation and Boltzmann transport (10 atoms, 6 bands, 607 irreducible k-points): 9 s on 4 vCPUs (Intel Xeon).", "Together these used 8.4 vCPU-minutes."]}}